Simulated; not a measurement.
{"reaction": "HfCl3(NEtMe) → HfCl3(NHMe) + C2H4", "what": "Loss of an alkene from NEtMe in trichloro(ethylmethylamido)hafnium, in the gas", "ligands": {"NEtMe": "ethylmethylamido", "NHMe": "methylamido"}, "about": "Each species is calculated as one uncharged molecule in vacuum, in its lowest form found, whatever its form in a real solid, liquid or vapour. Molecules are chosen to fill series, and some have never been made.", "series": ["Loss of an alkene from NEtMe in MCl3(NEtMe), in the gas", "Loss of an alkene from X in HfCl3X, in the gas", "Loss of an alkene from NEtMe in Hf(NEtMe)Z3, in the gas"], "method": {"program": "The DFT code, in Gaussian basis sets, with all electrons and scalar relativity (X2C).", "structures": "Shapes, conformers and spins were searched with the learned potential OrbMol-v2. The lowest few of each spin were then relaxed in PBE0-D3(BJ), which also gave the harmonic vibrations. That used x2c-TZVPPall on C and H, and the energies' basis on other atoms.", "energies": "Single points on those structures, each with a search for lower electronic states, in x2c-TZVPPall (quadruple zeta from K on) with added diffuse functions, and with no counterpoise correction. Open shells are unrestricted, and so is a singlet where that lowers it. Each species has the spin that is lowest in ωB97M-V, which is the main method. ωB97M(2) is a double hybrid.", "CCSD(T)": "On restricted Hartree–Fock orbitals, in x2c-TZVPPall, plus MP2's change on going to x2c-QZVPPall with added diffuse functions. Hf to Hg instead have cc-pwCVTZ-PP and cc-pwCVQZ-PP, with core potentials. The valence is correlated, with any shells just under it, and the rest is frozen. It isn't extrapolated to a complete basis.", "thermal_terms": "An ideal gas at 1 bar, of rigid rotors with PBE0-D3(BJ)'s unscaled harmonic vibrations. The entropy of modes under about 100 cm⁻¹ is damped by Grimme's formula. Only one conformer counts, so entropies and free energies of floppy molecules are rough. All the methods share these terms, and the spin–orbit shift.", "charges_and_bond_orders": "Intrinsic charges and spin populations come from the DFT code's own form of intrinsic atomic orbitals, and bond orders are Wiberg–Mayer indices in similar orbitals.", "spin_orbit_coupling": "Its shift is that of self-consistent two-component PBE0, in a triple-zeta basis with spin–orbit core potentials on heavy atoms. A light degenerate radical has its first-order lowering instead, and a free F, Cl or Br atom has its hydride's shift plus that lowering (an atom's from the DFT code's built-in PBE atom)."}, "check_against_measurements": "This kind of step is unchecked, as the check had no such case. On 16 measured enthalpies of reductive elimination (of H2, CH4, SiH4 or a halogen, mostly from groups 13 and 14), ωB97M-V is off by a mean of 11 kJ/mol (3.7%), and passes the marks that were set beforehand.", "check_of_the_search": "Of 139 random reactions that were searched again, with 2.5 times the effort and other random starts, 0 of 263 species and 2 of 32 saddles came out over 4 kJ/mol lower. The largest fall in a barrier was 41 kJ/mol (13%). The reaction enthalpies moved by a mean of 0.1 kJ/mol (0.04%). That leaves out 1 whose repeat hadn't ended.", "products_less_reactants": {"enthalpy_at_298_K_kJ_per_mol": {"ωB97M-V": 85.4, "PBE0-D3(BJ)": 99.6, "r²SCAN-D4": 90.8, "ωB97M(2)": 91.4, "CCSD(T)": 85.0}, "agreement": "The 5 values agree on its sign. They span 15 kJ/mol, or 17% of ωB97M-V's.", "its_parts_kJ_per_mol": {"ωB97M-V electronic energy": 96.4, "spin–orbit shift": 0.0, "PBE0-D3(BJ) zero-point energy": -14.6, "heating to 298 K": 3.6}, "PBE0-D3(BJ)_entropy_at_298_K_J_per_mol_K": 166, "ωB97M-V_Gibbs_energy_at_1_bar_kJ_per_mol": {"298 K": 36, "500 K": 1, "700 K": -33}, "D3(BJ)_dispersion's_part_of_PBE0's_value_kJ_per_mol": 14.1}, "barrier": {"path": "One step, in the reactant's spin, in which a hydrogen moves from the alkyl group's second carbon to the ligand's donor atom, whose bond to that group breaks. No other mechanism was searched, and one may be faster.", "search": "It's the lowest found in 16 tries with the learned potential OrbMol-v2, refined in PBE0-D3(BJ). Only the potential's own saddle, which lies close by, was followed downhill to both sides.", "check_against_measurements": "This kind of step is unchecked, as the check had no such case. A check on 9 measured activation energies (of β-hydride elimination from alkyls of B, Al and Ga, and of the decay of SiH4, Si2H6 and GeH4) missed its marks, as only 5 gave a saddle in PBE0. With ωB97M-V added for such saddles, 9 of the same cases give one, and ωB97M-V is off by a mean of 10 kJ/mol (6.3%), and most on Si2H6, whose saddle lies under its products. Its changes between like molecules are 83% off, and too few are clear for a verdict.", "from_the_separate_reactants_to_the_saddle_without_tunnelling": {"enthalpy_at_298_K_kJ_per_mol": {"ωB97M-V": 328.5, "PBE0-D3(BJ)": 318.0, "r²SCAN-D4": 307.4, "ωB97M(2)": 330.1, "CCSD(T)": 327.8}, "agreement": "The 5 values agree on its sign. They span 23 kJ/mol, or 7% of ωB97M-V's.", "its_parts_kJ_per_mol": {"ωB97M-V electronic energy": 345.8, "spin–orbit shift": 0.0, "PBE0-D3(BJ) zero-point energy": -17.5, "heating to 298 K": 0.2}, "PBE0-D3(BJ)_entropy_at_298_K_J_per_mol_K": 1, "ωB97M-V_Gibbs_energy_at_1_bar_kJ_per_mol": {"298 K": 328, "500 K": 329, "700 K": 329}, "D3(BJ)_dispersion's_part_of_PBE0's_value_kJ_per_mol": -1.9}, "saddle_in_PBE0-D3(BJ)": {"imaginary_wavenumber_cm⁻¹": 826, "breaking": [{"bond": "C–H", "length_Å": 1.826, "order": 0.23}, {"bond": "N–C", "length_Å": 1.608, "order": 0.78}], "forming": [{"bond": "N–H", "length_Å": 1.113, "order": 0.61}], "moving_hydrogen's_intrinsic_charge_e": 0.29, "centre's_intrinsic_charge_e": 1.27, "atoms_Å": "Hf 0.000 0.000 0.000; Cl -1.845 -1.036 0.921; Cl 1.914 -1.247 0.323; Cl 0.101 2.214 0.667; C 1.673 -0.276 -3.558; C 1.084 0.701 -2.643; N -0.177 -0.110 -2.060; C -1.375 0.152 -2.864; H 1.501 -0.107 -4.616; H 2.678 -0.611 -3.325; H 0.325 -0.977 -2.545; H 0.660 1.628 -3.034; H 1.719 0.961 -1.783; H -1.125 -0.024 -3.916; H -2.181 -0.519 -2.572; H -1.703 1.183 -2.734"}}, "rates": {"method": "Transition-state theory for this one path, with no tunnelling or recrossing. It's capped where the step or its reverse would outrun the collisions of hard spheres 5 Å across. It's the forward rate alone, in the high-pressure limit, so a small molecule at a reactor's pressure can be far slower, and a surface far faster. The rates aren't checked against measurements, and an error of 10 kJ/mol changes one 8-fold at 300 °C. The methods share their entropies, whose error can be tenfold too, and isn't in the spread.", "200 °C": {"log10_of_the_rate_per_s": {"ωB97M-V": -23.3, "PBE0-D3(BJ)": -22.1, "r²SCAN-D4": -21.0, "ωB97M(2)": -23.5, "CCSD(T)": -23.2}, "spread_across_methods_in_powers_of_ten": 2.5, "in_ωB97M-V": {"set_by": "the saddle", "ΔH_kJ_per_mol": 329, "log10_of_the_prefactor_of_exp(−ΔH/RT)_per_s": 13.0}}, "300 °C": {"log10_of_the_rate_per_s": {"ωB97M-V": -16.9, "PBE0-D3(BJ)": -15.9, "r²SCAN-D4": -15.0, "ωB97M(2)": -17.0, "CCSD(T)": -16.8}, "spread_across_methods_in_powers_of_ten": 2.1, "in_ωB97M-V": {"set_by": "the saddle", "ΔH_kJ_per_mol": 329, "log10_of_the_prefactor_of_exp(−ΔH/RT)_per_s": 13.1}}, "400 °C": {"log10_of_the_rate_per_s": {"ωB97M-V": -12.4, "PBE0-D3(BJ)": -11.6, "r²SCAN-D4": -10.7, "ωB97M(2)": -12.5, "CCSD(T)": -12.3}, "spread_across_methods_in_powers_of_ten": 1.8, "in_ωB97M-V": {"set_by": "the saddle", "ΔH_kJ_per_mol": 329, "log10_of_the_prefactor_of_exp(−ΔH/RT)_per_s": 13.2}}}, "species": [{"species": "HfCl3(NEtMe)", "name": "trichloro(ethylmethylamido)hafnium", "formula": "C3H8Cl3HfN", "spin": "singlet", "starts_relaxed": {"by the learned potential": 24, "by DFT, until clearly higher": 3}, "in_PBE0-D3(BJ)": {"bonds_to_the_centre": [{"ligand": "Cl", "count": 2, "distances_Å": {"Hf–Cl": 2.336}, "bond_order": 0.97, "relaxed_force_constant_N_per_m": 233, "ligand's_intrinsic_charge_e": -0.37}, {"ligand": "Cl", "count": 1, "distances_Å": {"Hf–Cl": 2.323}, "bond_order": 1.05, "relaxed_force_constant_N_per_m": 243, "ligand's_intrinsic_charge_e": -0.33}, {"ligand": "NEtMe", "count": 1, "distances_Å": {"Hf–N": 1.966}, "bond_order": 1.12, "relaxed_force_constant_N_per_m": 384, "ligand's_intrinsic_charge_e": -0.18}], "angles_degrees": {"Cl–Hf–Cl": [110, 112], "Cl–Hf–N": [107]}, "centre's_charge_e": {"intrinsic": 1.26, "Bader": 2.42}, "dipole_moment_D": 3.49, "highest_filled_level_eV": -7.28, "orbital_gap_eV": 5.9, "zero_point_energy_kJ_per_mol": 298.4, "entropy_at_298_K_J_per_mol_K": 480, "strongest_harmonic_infrared_bands_[cm⁻¹,km/mol]": [[374, 73], [383, 81], [1023, 62], [3010, 67], [3136, 44]], "atoms_Å": "Hf 0.000 0.000 0.000; Cl 2.124 -0.110 0.966; Cl -0.605 2.228 -0.361; Cl -0.152 -1.282 -1.931; C -2.574 0.763 2.809; C -1.269 0.041 2.530; N -1.272 -0.745 1.302; C -2.139 -1.898 1.306; H -2.829 1.427 1.981; H -2.486 1.363 3.716; H -3.395 0.061 2.955; H -0.462 0.789 2.468; H -0.993 -0.607 3.372; H -1.903 -2.558 2.149; H -3.194 -1.616 1.384; H -2.014 -2.466 0.385"}}, {"species": "HfCl3(NHMe)", "name": "trichloro(methylamido)hafnium", "formula": "CH4Cl3HfN", "spin": "singlet", "starts_relaxed": {"by the learned potential": 16, "by DFT, until clearly higher": 1}, "in_PBE0-D3(BJ)": {"bonds_to_the_centre": [{"ligand": "Cl", "count": 3, "distances_Å": {"Hf–Cl": 2.321}, "bond_order": 1.05, "relaxed_force_constant_N_per_m": 245, "ligand's_intrinsic_charge_e": -0.34}, {"ligand": "NHMe", "count": 1, "distances_Å": {"Hf–N": 1.973}, "bond_order": 1.15, "relaxed_force_constant_N_per_m": 379, "ligand's_intrinsic_charge_e": -0.22}], "angles_degrees": {"Cl–Hf–Cl": [109, 113, 114], "Cl–Hf–N": [107]}, "centre's_charge_e": {"intrinsic": 1.29, "Bader": 2.43}, "dipole_moment_D": 3.0, "highest_filled_level_eV": -7.72, "orbital_gap_eV": 6.17, "zero_point_energy_kJ_per_mol": 149.6, "entropy_at_298_K_J_per_mol_K": 427, "strongest_harmonic_infrared_bands_[cm⁻¹,km/mol]": [[375, 86], [388, 86], [494, 92], [594, 63], [1112, 92]], "atoms_Å": "Hf 0.000 0.000 0.000; Cl -0.643 2.000 -0.987; Cl 0.788 0.250 2.178; Cl 1.589 -1.175 -1.233; C -1.670 -2.475 0.640; N -1.615 -1.130 0.094; H -0.682 -2.777 0.996; H -1.980 -3.205 -0.112; H -2.353 -2.537 1.492; H -2.514 -0.816 -0.249"}}, {"species": "C2H4", "name": "ethylene", "formula": "C2H4", "smiles": "C=C", "spin": "singlet"}], "run_times": ["search over shapes, conformers and spins, with the learned potential OrbMol-v2, 3 runs (6 to 16 atoms): 14 to 76 s each on 4 vCPUs (AMD EPYC).", "PBE0-D3(BJ) relaxations and vibrations, in the DFT code, 2 runs (10 to 16 atoms): 168 to 486 s each on 8 vCPUs (AMD EPYC).", "single points in four functionals, with PBE0's charges and bond orders, in the DFT code, 3 runs (10 to 16 atoms): 109 to 436 s each on 8 vCPUs (AMD EPYC).", "PBE0-D3(BJ) relaxations and vibrations, in the DFT code (6 atoms): 10 s on 4 vCPUs (AMD EPYC).", "single points in four functionals, with PBE0's charges and bond orders, in the DFT code (6 atoms): 17 s on 4 vCPUs (AMD EPYC).", "PBE0 single points without and with spin–orbit coupling, in the DFT code, 2 runs (16 atoms): 17 to 30 s each on 8 vCPUs (AMD EPYC).", "CCSD(T) in a triple-zeta basis, and MP2 in a quadruple-zeta one, in the DFT code, 2 runs (16 atoms): 305 to 356 s each on 32 vCPUs (AMD EPYC).", "PBE0 single points without and with spin–orbit coupling, in the DFT code, 2 runs (6 to 10 atoms): 3 to 24 s each on 4 vCPUs (AMD EPYC).", "CCSD(T) in a triple-zeta basis, and MP2 in a quadruple-zeta one, in the DFT code (10 atoms): 107 s on 16 vCPUs (AMD EPYC).", "CCSD(T) in a triple-zeta basis, and MP2 in a quadruple-zeta one, in the DFT code (6 atoms): 5 s on 4 vCPUs (AMD EPYC).", "search for the saddle point, with the learned potential OrbMol-v2 (16 atoms): 225 s on 4 vCPUs (AMD EPYC).", "PBE0-D3(BJ) saddle search and vibrations, in the DFT code (16 atoms): 374 s on 8 vCPUs (AMD EPYC)."]}